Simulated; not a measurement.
{"material": "amorphous Ga₀.₆Ta₀.₄O₁.₉ on monolayer MoSe₂", "family": "amorphous insulators on monolayer channels", "design": {"channel": "MoSe2", "host": "Ga", "guest": "Ta", "share": 0.4, "nitrogen": 0}, "what": "one periodic stack of amorphous Ga₀.₆Ta₀.₄O₁.₉ and monolayer MoSe₂, with two interfaces", "formula": "Ga26Mo12Ta18H8O88Se24", "method": "A stack is periodic, with one perfect trigonal prismatic sheet of 12 formula units between the two faces of a film of the insulator. The film was melted and quenched alone by the learned potential PET-MAD, with every mass set to 25 u, and four hydrogens on each face, which extra anions balance (two H₂O in an oxide). Restraints kept it within 21 Å, the anions apart, and each hydrogen on an anion near its face. That potential, with D3's dispersion, laid the sheet on the film and set the stack's height. Then r²SCAN+rVV10 relaxed its atoms for up to about eight steps at Γ, and r²SCAN at one other k-point lined up the sheet and the film's middle by the potentials at their atoms. The insulator's edges are medians over 6 cells of the glass alone, which PET-MAD quenched and r²SCAN relaxed. They are from PBE0 with 1/ε∞ of exact exchange, in one snapshot of PET-MAD's zero-point and 300 K vibrations. The sheet is cut from the 2H crystal, as r²SCAN+rVV10 relaxes that. Its edges are the free sheet's in HSE06, each moved as spin–orbit coupling moves r²SCAN's. The code is our DFT code, but for the crystal, the spin–orbit shifts and the glass's ε∞, which are VASP's.", "check_against_measurements": {"summary": "This method failed its check, against 20 barriers for holes by photoemission on MoS₂ and WS₂ of one or more layers. A change of insulator was 1.31 eV off (root mean square), where 0.5 was allowed and predicting no change gives 1.28. The values were 1.0 eV off, and the worst, one each of TiO₂ and ZnO, 2.5 eV. Three changes of channel on silica were 0.95 eV off, against 0.57. Six conduction edges by internal photoemission were from 0.4 eV too low to 1.4 eV too high. These figures are from before hydrogen was tethered to the anions in the melt. The channel's gap, which the barrier for electrons subtracts, is unchecked, as are the density, the permittivity and the bonds.", "properties": {}}, "caveats": ["The barriers rest on the dipoles of the film's faces, which the potential and the assumed amount of hydrogen set, and the standard errors leave that out. The potential feels no long-range field, and nothing keeps a film unpolarised. So a stack's barriers are for the film's middle, between faces whose own can differ by 2 eV. An insulator that is grown on a sheet may meet it quite differently, and its screening of the sheet's gap isn't included.", "A stack has a gap if r²SCAN gives it over 0.3 eV at its one k-point. The others are averaged in, and the mean is unsound if they are the majority.", "By our own rule, a cell is partly crystallised if its cations' strongest Bragg peak is over half a perfect crystal's. Glassy ones have 0.15 to 0.4 of it, and some lie between.", "The hybrid's gaps of these glasses can miss those of real films by about 2 eV either way. Silica's is 9.9 eV against a measured 8.9 (Afanas'ev and Stesmans, 2000).", "The quick quench leaves defects in some films, such as molecules of water, or silicon with under four anions."], "this_stack": {"electron_barrier_ev": 1.263, "hole_barrier_ev": 2.83, "r2scan_gap_at_one_k_point_ev": 2.005}, "mean_of_all_stacks": {"electron_barrier_ev": 0.911, "hole_barrier_ev": 3.182, "percent_with_a_gap": 100.0}, "partly_crystallised": false, "strongest_bragg_peak_of_the_cations": 0.248, "closest_pair_across_without_hydrogen": {"atoms": "Se–O", "angstrom": 3.09}, "hydrogens_on_no_anion": 0, "oxygens_with_two_or_more_hydrogens": 0, "quench_ps": 15.3, "structure_from_learned_potential": {"lattice_angstrom": [[11.46, 0.0, 0.0], [-5.73, 9.924, 0.0], [0.0, 0.0, 28.008]], "sites_fractional": [["Mo", 0.1612, 0.6733, 0.0504], ["Se", 0.8289, 0.3411, 0.9921], ["Se", 0.828, 0.3405, 0.1099], ["Mo", 0.329, 0.0098, 0.0499], ["Se", 0.9944, 0.6737, 0.9917], ["Se", 0.996, 0.6743, 0.11], ["Mo", 0.1612, 0.1733, 0.0516], ["Se", 0.8286, 0.8404, 0.992], ["Se", 0.8289, 0.8408, 0.11], ["Mo", 0.3284, 0.5067, 0.0513], ["Se", 0.9955, 0.1739, 0.9922], ["Se", 0.9945, 0.1739, 0.1104], ["Mo", 0.4958, 0.8412, 0.0502], ["Se", 0.1622, 0.5062, 0.9918], ["Se", 0.1621, 0.5083, 0.1101], ["Mo", 0.4964, 0.3412, 0.0514], ["Se", 0.1608, 0.0082, 0.9915], ["Se", 0.1624, 0.0069, 0.11], ["Mo", 0.6625, 0.6735, 0.0512], ["Se", 0.3282, 0.3385, 0.9932], ["Se", 0.3287, 0.341, 0.1105], ["Mo", 0.8286, 0.0073, 0.051], ["Se", 0.4959, 0.6733, 0.9921], ["Se", 0.495, 0.6749, 0.1099], ["Mo", 0.6617, 0.1741, 0.0508], ["Se", 0.3285, 0.8411, 0.9912], ["Se", 0.3283, 0.8429, 0.1076], ["Mo", 0.8281, 0.5075, 0.0512], ["Se", 0.4968, 0.1763, 0.9914], ["Se", 0.4951, 0.1735, 0.1099], ["Mo", 0.9954, 0.8408, 0.0509], ["Se", 0.6621, 0.5071, 0.9919], ["Se", 0.6623, 0.508, 0.1106], ["Mo", 0.9953, 0.3406, 0.0512], ["Se", 0.6628, 0.0079, 0.9915], ["Se", 0.661, 0.0068, 0.1097], ["Ga", 0.1078, 0.3855, 0.5528], ["O", 0.4952, 0.9988, 0.3814], ["O", 0.3971, 0.1309, 0.3173], ["Ta", 0.9159, 0.5126, 0.5775], ["O", 0.3868, 0.0402, 0.466], ["O", 0.1207, 0.9859, 0.4664], ["O", 0.7411, 0.2006, 0.801], ["O", 0.5725, 0.0592, 0.7314], ["Ga", 0.6868, 0.8363, 0.8154], ["Ga", 0.2886, 0.261, 0.6843], ["O", 0.9421, 0.8633, 0.541], ["O", 0.6022, 0.4951, 0.8706], ["Ga", 0.0942, 0.3846, 0.4502], ["Ga", 0.3558, 0.6652, 0.3864], ["O", 0.1781, 0.7391, 0.4463], ["O", 0.3342, 0.2746, 0.8307], ["O", 0.7845, 0.3891, 0.5258], ["O", 0.4551, 0.8732, 0.6096], ["Ga", 0.454, 0.2813, 0.4386], ["O", 0.9492, 0.0844, 0.5699], ["Ta", 0.8407, 0.0859, 0.5211], ["Ga", 0.6712, 0.2386, 0.5666], ["O", 0.7202, 0.1403, 0.4677], ["O", 0.4907, 0.6308, 0.3604], ["O", 0.2983, 0.164, 0.7369], ["O", 0.7463, 0.6387, 0.6903], ["O", 0.3303, 0.9506, 0.7815], ["O", 0.3735, 0.596, 0.2741], ["O", 0.2916, 0.3488, 0.3252], ["Ta", 0.0643, 0.0097, 0.5964], ["O", 0.9577, 0.8858, 0.3988], ["Ta", 0.1654, 0.4277, 0.7602], ["O", 0.3436, 0.8389, 0.7013], ["O", 0.4839, 0.5748, 0.4943], ["O", 0.4796, 0.1581, 0.8249], ["Ga", 0.7308, 0.5736, 0.8235], ["O", 0.8662, 0.3256, 0.2321], ["O", 0.8752, 0.7721, 0.3032], ["O", 0.1186, 0.0131, 0.8167], ["O", 0.0505, 0.2327, 0.4027], ["O", 0.4863, 0.4434, 0.4193], ["O", 0.5688, 0.9191, 0.8226], ["O", 0.717, 0.3621, 0.6133], ["Ta", 0.3713, 0.9598, 0.3312], ["Ta", 0.3012, 0.1115, 0.7979], ["O", 0.8781, 0.8921, 0.6463], ["O", 0.3842, 0.7985, 0.5181], ["O", 0.0772, 0.8723, 0.6277], ["Ga", 0.5331, 0.9537, 0.5547], ["O", 0.3508, 0.4704, 0.896], ["O", 0.9416, 0.869, 0.7301], ["Ta", 0.9408, 0.4439, 0.284], ["Ga", 0.2797, 0.1826, 0.3398], ["O", 0.1111, 0.0525, 0.3222], ["Ga", 0.3475, 0.4032, 0.5147], ["O", 0.5116, 0.1177, 0.6479], ["O", 0.6826, 0.8204, 0.7506], ["Ta", 0.3021, 0.708, 0.2703], ["O", 0.1809, 0.86, 0.2904], ["O", 0.0634, 0.7309, 0.7039], ["Ga", 0.8099, 0.3748, 0.7693], ["O", 0.163, 0.1462, 0.6424], ["O", 0.5405, 0.6852, 0.8447], ["O", 0.4906, 0.7439, 0.4316], ["O", 0.2595, 0.3891, 0.5703], ["O", 0.1767, 0.5137, 0.5009], ["Ta", 0.031, 0.8714, 0.3432], ["O", 0.9743, 0.667, 0.36], ["O", 0.6911, 0.3693, 0.7216], ["O", 0.9253, 0.687, 0.4634], ["O", 0.725, 0.7542, 0.4617], ["O", 0.8923, 0.0959, 0.7294], ["O", 0.2892, 0.1805, 0.4063], ["O", 0.3052, 0.7448, 0.3414], ["O", 0.4825, 0.3636, 0.6771], ["O", 0.0791, 0.7638, 0.7965], ["Ga", 0.9798, 0.8478, 0.7929], ["O", 0.3304, 0.747, 0.2035], ["O", 0.4254, 0.2908, 0.504], ["O", 0.2079, 0.4987, 0.3973], ["O", 0.5748, 0.5102, 0.7808], ["O", 0.0549, 0.6479, 0.543], ["O", 0.8011, 0.4255, 0.3259], ["O", 0.8146, 0.763, 0.8252], ["Ta", 0.7777, 0.5851, 0.3222], ["O", 0.3171, 0.49, 0.798], ["Ta", 0.9164, 0.8426, 0.476], ["O", 0.9644, 0.3599, 0.758], ["O", 0.0736, 0.2662, 0.8065], ["Ga", 0.8873, 0.1725, 0.7862], ["Ga", 0.3628, 0.1163, 0.5246], ["Ta", 0.9306, 0.7575, 0.6707], ["O", 0.6031, 0.5139, 0.2954], ["Ga", 0.2231, 0.9209, 0.4393], ["Ga", 0.6167, 0.491, 0.72], ["O", 0.0198, 0.3608, 0.3164], ["Ta", 0.4428, 0.4644, 0.8403], ["O", 0.2134, 0.9152, 0.3746], ["O", 0.1956, 0.6071, 0.7557], ["Ga", 0.1182, 0.142, 0.4413], ["O", 0.6616, 0.9415, 0.6703], ["Ga", 0.5582, 0.089, 0.437], ["O", 0.7238, 0.1133, 0.5687], ["Ta", 0.5017, 0.9563, 0.6689], ["O", 0.9027, 0.614, 0.6257], ["O", 0.1144, 0.5899, 0.2655], ["O", 0.6471, 0.9052, 0.5208], ["Ta", 0.1966, 0.7704, 0.7491], ["O", 0.1988, 0.3042, 0.4753], ["Ga", 0.5052, 0.7448, 0.4979], ["Ta", 0.5839, 0.6268, 0.421], ["O", 0.9208, 0.029, 0.4724], ["Ga", 0.1435, 0.3518, 0.3544], ["Ga", 0.2032, 0.6839, 0.5068], ["Ga", 0.4486, 0.5139, 0.3099], ["Ga", 0.9988, 0.6212, 0.4206], ["O", 0.8374, 0.5108, 0.8067], ["Ga", 0.6008, 0.2923, 0.6648], ["O", 0.9623, 0.2749, 0.508], ["O", 0.505, 0.1044, 0.5475], ["Ga", 0.7866, 0.3278, 0.4635], ["O", 0.0058, 0.4238, 0.5949], ["O", 0.9493, 0.4414, 0.4348], ["O", 0.717, 0.6178, 0.3812], ["O", 0.431, 0.9069, 0.2766], ["O", 0.8774, 0.5765, 0.2579], ["Ta", 0.5485, 0.0538, 0.7955], ["Ta", 0.7985, 0.9274, 0.7031], ["O", 0.2129, 0.0623, 0.5574], ["O", 0.8361, 0.0178, 0.8292], ["O", 0.2197, 0.3682, 0.7088], ["O", 0.6133, 0.2747, 0.4331], ["H", 0.3988, 0.835, 0.1934], ["H", 0.9408, 0.6623, 0.2443], ["H", 0.1903, 0.9101, 0.2617], ["H", 0.8301, 0.3426, 0.2035], ["H", 0.4731, 0.712, 0.8433], ["H", 0.9158, 0.0168, 0.84], ["H", 0.3943, 0.5348, 0.9213], ["H", 0.1231, 0.2261, 0.8202]]}, "structure_after_r2scan": {"lattice_angstrom": [[11.46, 0.0, 0.0], [-5.73, 9.924, 0.0], [0.0, 0.0, 28.008]], "sites_fractional": [["Mo", 0.0677, 0.6568, 0.0482], ["Se", 0.7346, 0.3237, 0.9892], ["Se", 0.7341, 0.3233, 0.108], ["Mo", 0.2341, 0.9909, 0.0478], ["Se", 0.9005, 0.6563, 0.989], ["Se", 0.9016, 0.6572, 0.1077], ["Mo", 0.0667, 0.1561, 0.0489], ["Se", 0.7342, 0.8235, 0.9889], ["Se", 0.7346, 0.8234, 0.1077], ["Mo", 0.2336, 0.4896, 0.0487], ["Se", 0.9009, 0.157, 0.9893], ["Se", 0.9003, 0.1567, 0.1081], ["Mo", 0.4008, 0.8242, 0.0483], ["Se", 0.0675, 0.4896, 0.989], ["Se", 0.068, 0.491, 0.108], ["Mo", 0.4009, 0.3237, 0.0487], ["Se", 0.0669, 0.9906, 0.9889], ["Se", 0.0677, 0.9896, 0.1077], ["Mo", 0.5681, 0.6566, 0.0484], ["Se", 0.2326, 0.3216, 0.9897], ["Se", 0.2339, 0.3232, 0.1081], ["Mo", 0.7341, 0.9901, 0.0485], ["Se", 0.401, 0.6571, 0.9896], ["Se", 0.4013, 0.6569, 0.1076], ["Mo", 0.5675, 0.1569, 0.0484], ["Se", 0.2341, 0.8238, 0.9887], ["Se", 0.2335, 0.8247, 0.1071], ["Mo", 0.7342, 0.4902, 0.0487], ["Se", 0.4015, 0.1581, 0.9888], ["Se", 0.4004, 0.1562, 0.1076], ["Mo", 0.901, 0.8234, 0.0482], ["Se", 0.5679, 0.4897, 0.9893], ["Se", 0.5678, 0.4904, 0.108], ["Mo", 0.9013, 0.3238, 0.0487], ["Se", 0.5679, 0.9906, 0.989], ["Se", 0.5672, 0.9901, 0.1077], ["Ga", 0.1305, 0.3897, 0.5527], ["O", 0.5189, 0.0039, 0.3825], ["O", 0.4186, 0.1365, 0.3182], ["Ta", 0.9392, 0.5152, 0.5789], ["O", 0.4087, 0.0453, 0.4661], ["O", 0.1419, 0.9889, 0.4665], ["O", 0.7724, 0.2057, 0.8019], ["O", 0.6077, 0.0646, 0.7319], ["Ga", 0.7201, 0.8416, 0.8177], ["Ga", 0.321, 0.265, 0.6851], ["O", 0.9616, 0.8679, 0.5407], ["O", 0.6371, 0.5, 0.8706], ["Ga", 0.1163, 0.3891, 0.4505], ["Ga", 0.3735, 0.6705, 0.3872], ["O", 0.2006, 0.7431, 0.4465], ["O", 0.3692, 0.2812, 0.829], ["O", 0.807, 0.3931, 0.5267], ["O", 0.4844, 0.8788, 0.6102], ["Ga", 0.4751, 0.2852, 0.4388], ["O", 0.9736, 0.0906, 0.5704], ["Ta", 0.8637, 0.0912, 0.5216], ["Ga", 0.6942, 0.2439, 0.568], ["O", 0.7436, 0.1464, 0.4684], ["O", 0.506, 0.6335, 0.361], ["O", 0.3311, 0.1643, 0.7361], ["O", 0.7789, 0.6525, 0.6912], ["O", 0.3644, 0.9537, 0.7823], ["O", 0.3849, 0.6026, 0.2744], ["O", 0.3096, 0.3534, 0.3251], ["Ta", 0.0887, 0.0162, 0.5972], ["O", 0.9799, 0.8913, 0.398], ["Ta", 0.1987, 0.4314, 0.7617], ["O", 0.3781, 0.842, 0.7024], ["O", 0.5049, 0.5795, 0.4948], ["O", 0.515, 0.1649, 0.8245], ["Ga", 0.7645, 0.581, 0.8238], ["O", 0.8747, 0.3206, 0.235], ["O", 0.8976, 0.7758, 0.3026], ["O", 0.1546, 0.019, 0.817], ["O", 0.0714, 0.2365, 0.4031], ["O", 0.5098, 0.4482, 0.4198], ["O", 0.6016, 0.9234, 0.8237], ["O", 0.743, 0.3695, 0.6141], ["Ta", 0.3961, 0.9665, 0.3324], ["Ta", 0.3362, 0.1171, 0.7978], ["O", 0.9119, 0.9009, 0.647], ["O", 0.4059, 0.8041, 0.5193], ["O", 0.1045, 0.8752, 0.625], ["Ga", 0.5575, 0.9607, 0.555], ["O", 0.3845, 0.4661, 0.8977], ["O", 0.9765, 0.8778, 0.7311], ["Ta", 0.9515, 0.4424, 0.2859], ["Ga", 0.3, 0.1878, 0.3399], ["O", 0.1342, 0.0544, 0.3212], ["Ga", 0.3701, 0.4078, 0.5147], ["O", 0.5477, 0.1237, 0.6487], ["O", 0.7132, 0.8214, 0.753], ["Ta", 0.3112, 0.714, 0.2716], ["O", 0.2053, 0.8586, 0.29], ["O", 0.1014, 0.7436, 0.7038], ["Ga", 0.8417, 0.3793, 0.7704], ["O", 0.1924, 0.1501, 0.6432], ["O", 0.5728, 0.6899, 0.8467], ["O", 0.5083, 0.7477, 0.4324], ["O", 0.2812, 0.3912, 0.5704], ["O", 0.2004, 0.519, 0.5011], ["Ta", 0.0527, 0.8739, 0.343], ["O", 0.9966, 0.6714, 0.3598], ["O", 0.7258, 0.3795, 0.7224], ["O", 0.9469, 0.6923, 0.4628], ["O", 0.7446, 0.7598, 0.4615], ["O", 0.9165, 0.0956, 0.7315], ["O", 0.3102, 0.1861, 0.4064], ["O", 0.3218, 0.7503, 0.3427], ["O", 0.5145, 0.37, 0.6784], ["O", 0.1108, 0.7684, 0.7967], ["Ga", 0.0143, 0.8554, 0.794], ["O", 0.3309, 0.7614, 0.2055], ["O", 0.4474, 0.2953, 0.5043], ["O", 0.2264, 0.5024, 0.3973], ["O", 0.6085, 0.5189, 0.7812], ["O", 0.0753, 0.6499, 0.5431], ["O", 0.8141, 0.43, 0.3281], ["O", 0.8489, 0.7705, 0.8261], ["Ta", 0.793, 0.5897, 0.3218], ["O", 0.3491, 0.4973, 0.8], ["Ta", 0.9364, 0.8469, 0.4759], ["O", 0.9966, 0.3633, 0.76], ["O", 0.1058, 0.2681, 0.8078], ["Ga", 0.9195, 0.1783, 0.788], ["Ga", 0.3852, 0.1209, 0.5246], ["Ta", 0.9653, 0.7656, 0.671], ["O", 0.6195, 0.5232, 0.295], ["Ga", 0.2447, 0.9246, 0.4394], ["Ga", 0.6511, 0.5017, 0.7203], ["O", 0.0326, 0.3615, 0.3185], ["Ta", 0.4773, 0.4696, 0.8414], ["O", 0.2349, 0.9197, 0.3748], ["O", 0.2243, 0.6094, 0.7561], ["Ga", 0.1385, 0.1457, 0.4418], ["O", 0.691, 0.9391, 0.6709], ["Ga", 0.5814, 0.0942, 0.4379], ["O", 0.7476, 0.119, 0.5693], ["Ta", 0.5349, 0.9602, 0.6698], ["O", 0.9348, 0.6167, 0.6291], ["O", 0.1241, 0.5898, 0.2678], ["O", 0.67, 0.9108, 0.5208], ["Ta", 0.23, 0.7747, 0.7499], ["O", 0.2212, 0.3087, 0.4753], ["Ga", 0.5272, 0.7499, 0.4987], ["Ta", 0.6023, 0.6316, 0.421], ["O", 0.9437, 0.0347, 0.4724], ["Ga", 0.1611, 0.3555, 0.3544], ["Ga", 0.225, 0.6888, 0.5074], ["Ga", 0.4633, 0.5217, 0.3088], ["Ga", 0.0208, 0.6256, 0.4206], ["O", 0.8709, 0.5175, 0.8069], ["Ga", 0.6319, 0.2973, 0.667], ["O", 0.9853, 0.2796, 0.5079], ["O", 0.5273, 0.1102, 0.5483], ["Ga", 0.8091, 0.3336, 0.4646], ["O", 0.0277, 0.4248, 0.5952], ["O", 0.9715, 0.4465, 0.4356], ["O", 0.7365, 0.6257, 0.3808], ["O", 0.4545, 0.9125, 0.2787], ["O", 0.8848, 0.5704, 0.2575], ["Ta", 0.5801, 0.0566, 0.7961], ["Ta", 0.8279, 0.9274, 0.7053], ["O", 0.2339, 0.0676, 0.5565], ["O", 0.8672, 0.0241, 0.831], ["O", 0.2533, 0.3708, 0.7108], ["O", 0.6351, 0.2793, 0.4341], ["H", 0.3977, 0.8496, 0.1946], ["H", 0.9434, 0.6511, 0.24], ["H", 0.2139, 0.9063, 0.2606], ["H", 0.8161, 0.3269, 0.2116], ["H", 0.5057, 0.7176, 0.8459], ["H", 0.9412, 0.0293, 0.8492], ["H", 0.3855, 0.5409, 0.9136], ["H", 0.1534, 0.2236, 0.8198]]}, "definitions": "The barrier for holes is the channel's valence edge less the insulator's, and that for electrons is the insulator's conduction edge less the channel's. By our own rule, the glass's valence edge passes over one filled level for every 20 anions, which in oxides usually puts it 0.2 to 0.7 eV under the highest, and with nitrogen can put it further. Its conduction edge passes over up to as many empty levels that are spread over fewer than ten atoms.", "run_times": ["r²SCAN and HSE06 on the channel in our DFT code, 2 runs (3 to 12 atoms): 10 to 58 s each on 16 vCPUs (AMD EPYC).", "melt, quench and vibrations of the glass with PET-MAD, 6 runs (110 atoms): 1,133 to 1,298 s each on 4 vCPUs (Intel Xeon).", "r²SCAN relaxation of the glass in our DFT code, 6 runs (110 atoms): 248 to 396 s each on 16 vCPUs (AMD EPYC, Intel Xeon).", "levels of the glass in our DFT code, once with HSE06 and twice with dielectric-dependent PBE0, 6 runs (110 atoms): 344 to 570 s each on 16 vCPUs (AMD EPYC).", "melt and quench of the film with PET-MAD, 16 runs (140 atoms): 1,173 to 3,253 s each on 4 vCPUs (AMD EPYC, Intel Xeon).", "relaxation of the sheet on the film with PET-MAD and D3, 16 runs (176 atoms): 311 to 1,115 s each on 4 vCPUs (AMD EPYC, Intel Xeon).", "r²SCAN+rVV10 relaxation of the stack in our DFT code, 16 runs (176 atoms): 82 to 268 s each on 16 vCPUs (AMD EPYC, Intel Xeon)."]}